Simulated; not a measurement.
{"formula": "BaAuInGa2", "space_group": "Imm2", "property": "Mössbauer parameters", "of": {"nucleus": "197Au"}, "method": {"name": "r²SCAN", "program": "dft", "known_error": "Those of linear gold(I) were 11 to 38% too small, and those of square-planar gold(III) up to 1.9 mm/s off, most of all where the measured one is near zero."}, "notes": ["Spin–orbit coupling is left out, which can move the gradients at and beside Au and In. In our tests it moved some heavy elements' by next to nothing, and Bi's in Bi₂Se₃ by over half.", "The line was fitted to shifts from −1.47 to +2.45 mm/s, so one outside that range may be further off."], "values": {"sites": {"Au": {"isomer_shift_mm_per_s": null, "quadrupole_splitting_mm_per_s": -0.83, "Vzz_1e21_V_per_m2": -7.8, "asymmetry": 0.13, "Vzz_axis": "along c (towards a neighbouring Ga)"}}}, "structure": {"cell": {"a": 4.588, "b": 4.624, "c": 11.459}, "sites": [["Ba", "2a", 0, 0, 0], ["Au", "2a", 0, 0, 0.3802], ["In", "2b", 0, 0.5, 0.2463], ["Ga", "2a", 0, 0, 0.6083], ["Ga", "2b", 0, 0.5, 0.7502]], "relaxed_in": "r²SCAN", "starting_structure": "a calculated one from the Alexandria database"}, "ground_state": {"method": "r²SCAN", "program": "dft", "energy_above_hull_meV_per_atom": 24, "magnetic_order": "none"}, "notes_on_the_results": {"notes": ["The parameters are for atoms at rest. Velocities are for the γ ray of 77.3 keV. The splitting has the sign of eQVzz, for the ground level's tabulated quadrupole moment Q of +547 mb (Stone, IAEA, INDC(NDS)-0833, 2021).", "At Au the isomer shift comes out as +4.07 mm/s.", "By Löwdin's projections in the DFT code, Au's d orbitals hold 9.59 electrons, and dxy + dx²−y² − (dxz + dyz)/2 − dz² is 0.00, with z along the axis of Vzz. These counts move charge from anions to cations, so they compare only between sites with like neighbours, and to about 0.03 electron. A positive imbalance makes Vzz more positive, but uneven p orbitals, which aren't counted, often outweigh it.", "The isomer shift is against a source in Pt, from the density at the nucleus by a straight line that is fitted to the measured shifts of 12 sites. It misses those by nearly a fifth of their range, so the shift isn't given as a value."]}, "run_times": {"this_property": ["r²SCAN single point with electric field gradients (5 atoms, 3,240 k-points): 64 s on 4 vCPUs (Intel Xeon).", "r²SCAN single point with electric field gradients on a coarser k-mesh as a check (5 atoms, 1,600 k-points): 73 s on 4 vCPUs (Intel Xeon).", "r²SCAN single point (5 atoms, 864 k-points): 49 s on 4 vCPUs (AMD EPYC).", "Together these used 12 vCPU-minutes."]}}